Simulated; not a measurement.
{"material": "amorphous Ge₃₀Se₇₀", "family": "selector and phase-change alloys", "design": {"base": "Se", "second": "Ge", "second_percent": 30, "third": null, "third_percent": 0, "fourth": null, "fourth_percent": 0}, "nominal_atomic_percent": {"Ge": 30.0, "Se": 70.0}, "method": "One cell of this glass, which learned potentials quenched from the melt and DFT then relaxed. One cell's values scatter about the glass's. The melts were cooled under a load, which was chosen to bring six trial glasses near their measured densities. So fast a quench leaves more disorder than a real glass has, and the composition may really crystallise or unmix. VASP then calculated the cells in r²SCAN+rVV10 at one k-point, without spin. A learned potential proposes how the ions follow a strain or a field, and directions in which it slides are pinned. That can leave one cell's modulus a fifth too high. The moduli are Voigt's averages, an upper bound. Neighbours are counted within 0.4 Å of the sum of their covalent radii but not across four-membered rings, and their means are over the atoms. The mean bond length averages each kind of bond's median. The formation energy is from the elements' crystals and molecules, with no correction. The electrons' responses are plain r²SCAN's. The spectrum is of independent electrons on a finer mesh, with the empty bands raised by HSE06's shift. Tauc's line is fitted where α is 100,000 to 400,000 per cm. The index is at 1550 nm, from that spectrum alone. The index leaves out the defects' absorption, below the Tauc gap or under 0.25 eV in r²SCAN. A nearly gapless cell's index can be a fifth from the others'.", "check_against_measurements": {"summary": "Against measurements on chalcogenide films and glasses, this method's mean error, and its root-mean-square error in a change, were: density 3% low and 4% (32 cases, and 1 with no value); Young's modulus 14% low and 20% (32 cases); index 7% high and 11% (18 cases); dielectric constant κ 4% high and 24% (8 cases, and 2 with no value); Tauc gap 22% low and 29% (27 cases). Over amorphous materials of all sorts, they were 1% high and 2% for 50 bond lengths, and 1% high and 13% for 53 coordination numbers. Between like materials the Tauc gap did no better than predicting no change. There were too few cases to judge dielectric constant κ. No formation energy or thermal conductivity was compared.", "properties": {"density": {"bar": "met", "least_change_taken_as_resolved": "10%"}, "Young's modulus": {"bar": "missed, with an error in a change of 20%, against a bar of 13% and 44% for predicting no change", "least_change_taken_as_resolved": "22%"}, "refractive index": {"bar": "missed, with an error in a change of 11%, against a bar of 3.5% and 22% for predicting no change", "least_change_taken_as_resolved": "13%"}, "mean bond length": {"bar": "missed, with an error in a change of 2.7% among films, against a bar of 2% and 22% for predicting no change", "least_change_taken_as_resolved": "4%"}, "mean coordination number": {"bar": "missed, with an error in a change of 13% (15% among films), against a bar of 10% and 69% for predicting no change", "least_change_taken_as_resolved": "17%"}}, "failed": {"Tauc gap, between like materials": "an error in a change of 29%, against a bar of 9% and 24% for predicting no change"}}, "atoms_in_the_cell": {"Ge": 30, "Se": 70}, "density_g_per_cm3": 4.109, "youngs_modulus_gpa": 15.849, "mean_coordination": 2.6, "mean_bond_length_angstrom": 2.377, "formation_energy_ev_per_atom": -0.187, "static_dielectric_constant": 8.178, "refractive_index": 2.441, "tauc_gap_ev": 1.661, "bulk_modulus_gpa": 12.274, "shear_modulus_gpa": 6.168, "electronic_dielectric_constant": 5.937, "hse06_gap_between_levels_at_gamma_ev": 1.546, "failures": [], "structure_from_the_learned_potential": {"cubic_cell_side_angstrom": 14.576, "positions_angstrom": {"Ge": [[6.704, 11.074, 8.373], [14.515, 12.579, 9.906], [1.054, 3.1, 1.41], [1.502, 6.687, 11.602], [10.379, 5.377, 9.816], [6.148, 0.056, 8.973], [12.392, 8.077, 7.893], [8.977, 0.592, 14.463], [2.543, 0.36, 8.135], [8.767, 7.87, 7.394], [12.435, 7.422, 11.009], [10.302, 11.79, 0.584], [3.963, 2.939, 14.112], [0.511, 6.528, 5.791], [6.187, 9.234, 12.768], [7.169, 9.694, 4.687], [2.569, 5.633, 8.896], [13.402, 5.877, 2.625], [0.714, 9.005, 3.171], [10.5, 2.702, 12.311], [5.017, 5.986, 12.912], [5.077, 3.174, 7.893], [13.821, 14.102, 6.727], [5.24, 12.231, 11.347], [12.59, 12.023, 12.961], [9.072, 1.996, 3.532], [3.353, 0.286, 1.811], [11.041, 0.635, 6.016], [12.099, 3.108, 0.855], [1.785, 11.824, 2.715]], "Se": [[12.457, 13.264, 10.926], [14.053, 7.391, 12.691], [7.284, 11.168, 11.936], [8.675, 5.622, 8.25], [2.111, 7.51, 4.366], [10.711, 10.533, 13.167], [1.634, 2.547, 13.762], [1.444, 4.751, 7.003], [0.8, 5.444, 1.413], [5.976, 5.982, 0.498], [11.341, 5.194, 1.625], [12.306, 0.855, 8.003], [13.214, 8.207, 2.368], [0.268, 11.342, 13.189], [4.568, 14.032, 7.268], [4.773, 0.722, 14.523], [7.251, 7.522, 5.643], [5.279, 0.006, 11.154], [12.696, 3.045, 13.146], [13.358, 5.18, 4.883], [8.584, 14.271, 3.886], [3.879, 12.053, 13.239], [10.374, 6.564, 11.86], [7.092, 2.219, 8.72], [3.856, 9.699, 13.143], [9.927, 0.405, 12.342], [8.999, 4.0, 13.631], [12.579, 13.936, 4.714], [3.195, 2.407, 9.094], [6.543, 4.321, 4.874], [10.554, 1.349, 1.617], [5.514, 9.283, 3.034], [9.137, 10.973, 4.189], [4.951, 5.455, 8.586], [10.274, 10.127, 2.315], [7.261, 3.397, 2.864], [4.418, 4.405, 1.391], [4.971, 3.755, 12.133], [1.222, 0.696, 6.198], [1.456, 4.528, 10.707], [0.728, 10.628, 11.01], [10.519, 3.038, 9.979], [12.261, 13.159, 0.46], [13.703, 2.031, 2.196], [4.564, 10.98, 9.446], [1.496, 14.351, 10.185], [8.936, 14.134, 6.211], [2.854, 6.773, 13.546], [2.702, 2.294, 2.946], [6.241, 7.292, 11.374], [8.266, 9.414, 9.129], [14.25, 11.951, 7.649], [1.417, 13.622, 1.217], [10.564, 2.818, 5.146], [12.676, 5.881, 9.041], [14.45, 8.541, 6.892], [4.874, 13.558, 3.056], [2.262, 7.861, 9.686], [7.4, 2.345, 14.281], [4.868, 2.763, 5.58], [2.207, 9.813, 1.523], [0.005, 11.084, 4.089], [7.619, 8.777, 0.037], [7.922, 13.048, 9.03], [8.239, 13.085, 0.659], [10.804, 8.195, 6.208], [3.279, 12.483, 4.402], [11.986, 9.41, 9.8], [6.076, 11.263, 6.101], [6.513, 10.443, 1.298]]}}, "structure_relaxed_by_dft": {"cubic_cell_side_angstrom": 14.603, "positions_angstrom": {"Ge": [[6.829, 11.242, 8.385], [14.442, 12.612, 9.863], [1.186, 3.073, 1.379], [1.556, 6.862, 11.892], [10.437, 5.212, 9.75], [6.089, 0.197, 8.896], [12.142, 7.617, 7.802], [9.014, 0.578, 14.555], [2.534, 0.419, 8.106], [8.679, 7.94, 7.593], [13.125, 6.809, 10.84], [10.261, 11.796, 0.56], [4.162, 2.942, 14.145], [0.491, 6.478, 5.829], [6.089, 9.457, 12.863], [7.072, 9.694, 4.785], [2.477, 5.749, 9.107], [13.556, 5.759, 2.584], [0.704, 8.95, 3.22], [10.491, 2.558, 12.206], [5.204, 6.078, 12.997], [4.939, 3.38, 7.918], [13.896, 14.174, 6.722], [5.126, 12.382, 11.23], [12.48, 12.07, 12.898], [9.163, 1.92, 3.59], [3.46, 0.238, 1.766], [11.148, 0.737, 6.101], [12.196, 2.977, 0.726], [1.839, 11.761, 2.664]], "Se": [[12.396, 13.35, 10.881], [14.241, 7.678, 12.928], [7.143, 11.407, 12.023], [8.377, 5.855, 8.722], [2.118, 7.496, 4.439], [10.581, 10.603, 13.128], [1.831, 2.537, 13.779], [1.444, 4.791, 7.168], [0.933, 5.413, 1.347], [6.222, 5.891, 0.525], [11.54, 5.117, 1.449], [12.498, 0.985, 8.041], [13.221, 8.1, 2.509], [0.118, 11.392, 13.118], [4.548, 14.172, 7.185], [4.929, 0.686, 14.549], [6.822, 7.758, 6.128], [5.146, 0.149, 11.055], [12.734, 2.625, 13.056], [13.588, 4.936, 4.798], [8.87, 14.173, 3.975], [3.645, 12.212, 13.027], [10.905, 6.035, 11.892], [7.002, 2.338, 8.452], [3.722, 9.841, 13.103], [9.794, 0.277, 12.384], [9.16, 3.973, 13.585], [12.608, 14.04, 4.734], [3.099, 2.48, 9.112], [6.72, 4.453, 4.917], [10.669, 1.271, 1.636], [5.385, 9.257, 3.17], [9.074, 10.888, 4.133], [4.866, 5.536, 8.936], [10.312, 10.12, 2.285], [7.289, 3.248, 2.962], [4.586, 4.41, 1.406], [5.083, 3.841, 12.151], [1.294, 0.66, 6.113], [1.447, 4.678, 10.96], [0.482, 10.605, 10.949], [10.219, 2.832, 9.89], [12.236, 13.146, 0.419], [13.848, 1.957, 2.073], [4.613, 11.093, 9.298], [1.414, 14.389, 10.121], [9.084, 14.188, 6.325], [3.112, 6.941, 13.704], [2.818, 2.247, 2.919], [6.456, 7.479, 11.55], [8.504, 9.731, 9.171], [14.195, 11.99, 7.604], [1.537, 13.573, 1.159], [10.61, 2.883, 5.165], [12.2, 5.248, 8.162], [14.189, 8.378, 6.862], [4.945, 13.565, 3.11], [2.271, 7.977, 9.867], [7.531, 2.399, 14.424], [4.614, 3.628, 5.561], [2.155, 9.707, 1.494], [0.046, 11.083, 4.074], [7.486, 9.152, 0.185], [7.906, 13.27, 9.121], [8.237, 13.139, 0.822], [10.533, 8.111, 6.15], [3.327, 12.424, 4.362], [11.808, 8.777, 9.778], [6.512, 11.636, 6.058], [6.216, 10.646, 1.505]]}}, "run_times": ["melt and quench on a learned NEP in LAMMPS, and an anneal on PET-MAD-S 1.6, 6 runs (100 atoms): 702 to 845 s each on 4 vCPUs (AMD EPYC, Intel Xeon).", "r²SCAN+rVV10 relaxation in VASP, 6 runs (100 atoms): 324 to 1,566 s each on 16 vCPUs (AMD EPYC, Intel Xeon).", "r²SCAN response to a field in VASP, 4 runs (100 atoms): 1,149 to 2,587 s each on 16 vCPUs (AMD EPYC, Intel Xeon).", "r²SCAN+rVV10 force constants in VASP, 4 runs (100 atoms): 496 to 670 s each on 16 vCPUs (AMD EPYC).", "r²SCAN+rVV10 elastic constants in VASP, 6 runs (100 atoms): 757 to 1,183 s each on 16 vCPUs (AMD EPYC, Intel Xeon).", "HSE06 levels in VASP, 4 runs (100 atoms): 161 to 279 s each on 16 vCPUs (AMD EPYC, Intel Xeon).", "r²SCAN optical spectrum in VASP, 4 runs (100 atoms): 405 to 673 s each on 16 vCPUs (AMD EPYC, Intel Xeon)."]}